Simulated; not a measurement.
{"formula": "TiIrPdAl", "space_group": "F-43m", "property": "plasma frequency and Fermi velocity", "method": {"name": "r²SCAN", "program": "The DFT code and BoltzTraP2 26.3.1", "known_error": "In our tests on 28 metals, its plasma frequencies missed the measured ones by 13% in the median and were mostly too high, most of all in the magnets Fe and FeSn, at 1.7 and 2.6 times the measured."}, "notes": ["BoltzTraP2 interpolated the bands from 286 irreducible k-points. The sums over the Fermi surface are at 300 K, without spin–orbit coupling. The plasma frequency is Drude's, unscreened. All electrons are taken to have one mean free path λ, which isn't calculated. Correlations that make electrons heavier are left out."], "structure": {"cell": {"a": 6.158}, "sites": [["Ti", "4a", 0, 0, 0], ["Ir", "4c", 0.25, 0.25, 0.25], ["Pd", "4d", 0.75, 0.75, 0.75], ["Al", "4b", 0.5, 0.5, 0.5]], "relaxed_in": "r²SCAN", "starting_structure": "a calculated one from the Alexandria database"}, "values": {"plasma_frequency_eV": 4.37, "rms_fermi_velocity_1e5_m_per_s": 4.27, "resistivity_times_mean_free_path_1e-16_ohm_m2": 11.0}, "ground_state": {"method": "r²SCAN", "program": "dft", "energy_above_hull_meV_per_atom": 37, "magnetic_order": "none"}, "notes_on_the_results": {"notes": ["On their own k-mesh, these sums have 0.59 states per eV and atom at the Fermi level."]}, "run_times": {"this_property": ["r²SCAN single point with band energies, 5 runs (4 atoms, 9×9×9 k-mesh): from 10 s (bands at 56 k-points) to 13 s (bands at 320 k-points) on 4 vCPUs, summing to 55 s.", "BoltzTraP2, band interpolation and Boltzmann transport, 3 runs (4 atoms, 3 bands): from 5 s (56 irreducible k-points) to 8 s (286 irreducible k-points) on 4 vCPUs (AMD EPYC), summing to 18 s.", "Together these used 4.9 vCPU-minutes."]}}